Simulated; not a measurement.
{"formula": "VO", "space_group": "Fm-3m", "property": "relaxed structure and ground state", "method": {"name": "PBE+U (U = 2.4 eV on V)", "program": "dft", "in_general": "The crystal is relaxed with density functional theory in a plane-wave PAW code, using PBE+U, with spin. That is PBE, a GGA functional, with Dudarev's U of 2.4 eV on V, 2.8 eV on Cr, 3.9 eV on Mn, 3.5 eV on Fe, 3.32 eV on Co, 6.2 eV on Ni, 4.38 eV on Mo and 6.2 eV on W. DFT starts from a learned potential's guess (PET-MAD or PET-OMat) where that lies near the starting structure, and from the starting structure too where the guess goes far. A few collinear magnetic orders are tried wherever a moment survives, and the relaxation keeps the starting symmetry unless such an order, or an order of the orbitals, lowers it. All this is at 0 K, for perfectly ordered crystals, without zero-point energy, spin–orbit coupling or long-range dispersion forces. Each U acts on the metal's d orbitals, made orthogonal to its neighbours' orbitals. The values are those that Wang et al. use (2021, Sci. Rep. 11, 15496), but we refitted V's, Cr's and Fe's to measured enthalpies, since theirs act on other orbitals and are too strong on these. With a U the d electrons can settle in several states, so the DFT code searches for the lowest within the cell. Where its orbitals have less symmetry than the crystal, the atoms are free to follow.", "caveats": ["The reference energies of O₂, F₂, Cl₂ and each metal with a U, and most values of U, were fitted to measured formation enthalpies, which may have included this crystal's.", "Real VO has many of both its V and its O sites empty. This is the ideal structure, with none empty."]}, "structure": {"cell": {"a": 4.368}, "sites": [["V", "4a", 0, 0, 0], ["O", "4b", 0.5, 0.5, 0.5]], "relaxed_in": "PBE+U (U = 2.4 eV on V)", "starting_structure": "a calculated one from the Materials Project", "before_relaxation": {"space_group": "Fm-3m", "cell": {"a": 4.419}, "sites": [["V", "4a", 0, 0, 0], ["O", "4b", 0.5, 0.5, 0.5]]}}, "values": {"volume_Å3_per_atom": 10.42, "density_g_per_cm3": 5.33, "formation_energy_eV_per_atom": -2.071, "band_gap_eV": 1.9, "least_direct_gap_eV": 2.31, "magnetic_order": "antiferromagnetic", "net_spin_moment_μB_per_formula_unit": 0.0, "largest_atomic_spin_moment_μB": 2.19}, "notes_on_the_results": {"notes": ["Relaxed VO: space group Fm-3m, 2 atoms in the primitive cell, 10.42 Å³ per atom, 5.33 g/cm³", "Neighbours: V has 6 O at 2.18 Å [VO₆ octahedron]. O has 6 V at 2.18 Å. The shortest V–V distance is 3.09 Å.", "Formation energy: −2.071 eV per atom, from V's fitted energy and O₂'s fitted energy.", "Magnetism: antiferromagnetic, with no net moment. Spins are opposed in half of the V–V pairs at 3.09 Å and in 2/3 at 4.37 Å. The spins form (110) layers 1.5 Å apart, two up and two down. The pairs that O bridges at over 140° are V–O–V at 4.37 Å (180°), 2/3 opposed. The moments within atomic spheres, whose radii are about 0.4 of each atom's shortest bond and so grow with it, are V ±2.19 μB.", "This is the lowest state found from nine collinear starts. On the structure relaxed from parallel spins, rougher runs with fewer k-points give the states these energies in meV per V, by the share of V–V pairs that are opposed: 2/3 at 3.14 Å and 1/3 at 4.44 Å, −259; 2/3 at 3.14 Å and none at 4.44 Å, −243; 7/12 at 3.14 Å and half at 4.44 Å, −233; half at 3.14 Å and all at 4.44 Å, −219; this order (half at 3.14 Å and 2/3 at 4.44 Å), −214; parallel, 0. With each relaxed and with the full k-points, this state lies 280 meV per V below parallel spins. The order that is lowest in the list ends 4.5 meV per V above this one. The list leaves out further states, from −142 up.", "By our own fit to the orders' energies, the V–V pairs at 3.14 Å favour opposed spins, yet this order has half of them parallel. So a non-collinear order, which this search leaves out, is likely to be lower on the undistorted crystal, although this order's distortion can make up for that.", "This order strains the crystal by up to 2.9% and shifts atoms by up to 0.10 Å, which is averaged out in the structure above.", "Occupations of the d shells' natural orbitals, out of 1 for each spin, with U = 2.4 eV on V: V, majority 0.97 × 3, 0.15 × 2 and minority 0.12 × 2, 0.07 × 2, 0.06.", "Band gap (PBE+U): 1.90 eV, indirect. The least direct gap is 2.31 eV. That is in the zone of the magnetic cell, which is 4 times as large as the crystal's primitive cell and folds its bands."]}, "run_times": {"this_calculation": ["The learned potential PET-OMat, first guess at the structure, which DFT may not use (2 atoms): 6 s on 4 vCPUs (AMD EPYC).", "PBE+U single point, 16 runs: from 1 s (2 atoms, 8×8×8 k-mesh, light settings) to 40 s (8 atoms, 432 k-points, spin-polarised) on 4 vCPUs, summing to 2.4 min.", "PBE+U relaxation, 7 runs (spin-polarised): from 6 s (4 atoms, 196 k-points, 2 steps) to 62 s (8 atoms, 120 k-points, 7 steps) on 4 vCPUs, summing to 2.7 min.", "PBE+U single point with band energies, 3 runs (8 atoms, 432 k-points, spin-polarised): from 23 s (bands at 7 k-points) to 39 s (bands at 151 k-points) on 4 vCPUs (AMD EPYC), summing to 90 s.", "Together these used 27 vCPU-minutes."]}}